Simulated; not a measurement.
{"formula": "Na5GeP3", "space_group": "P2_1/c", "property": "band gap", "method": {"name": "HSE06, without phonons or spin–orbit coupling, but for the values that name the coupling", "program": "dft", "known_error": "In our tests on 150 semiconductors to which it gave 1 to 4 eV, HSE06 missed the measured gap by 0.3 eV on average, and was up to about 1 eV too narrow in ionic ones."}, "notes": ["HSE06's band edges were sought on its k-mesh, at points where the ground state's bands lie at or near their edges, and where its own levels pointed to a narrower gap. So a place that symmetry doesn't fix is usually taken from those bands, and is only rough.", "Coordinates of k are in the reciprocal axes of the conventional cell."], "caution": "The crystal's structure or ground state is in some doubt; see the notes after the results.", "values": {"band_gap_eV": 1.75, "gap_type": "indirect", "valence_top_at": "Γ", "conduction_bottom_at": "near k = (0.3, 0.38, −0.25)", "least_direct_gap_eV": 1.86, "least_direct_gap_at": "near k = (0.3, 0.38, −0.25)", "band_gap_with_spin_orbit_eV": 1.75}, "structure": {"cell": {"a": 8.023, "b": 7.326, "c": 15.357, "beta": 121.38}, "sites": [["Na", "4e", 0.0607, 0.0053, 0.2418], ["Na", "4e", 0.2519, 0.5323, 0.584], ["Na", "4e", 0.3338, 0.6498, 0.2583], ["Na", "4e", 0.3408, 0.1636, 0.9191], ["Na", "4e", 0.413, 0.0164, 0.5877], ["Ge", "4e", 0.0141, 0.1427, 0.5865], ["P", "4e", 0.0206, 0.1868, 0.4336], ["P", "4e", 0.2632, 0.7376, 0.4191], ["P", "4e", 0.3112, 0.2358, 0.7272]], "relaxed_in": "r²SCAN", "starting_structure": "a calculated one from the Materials Project"}, "ground_state": {"method": "r²SCAN", "program": "dft", "energy_above_hull_meV_per_atom": 0, "band_gap_eV": 1.36, "magnetic_order": "none"}, "notes_on_the_results": {"notes": ["Spin–orbit coupling doesn't change the gap in r²SCAN on this structure, and so is taken not to change HSE06's.", "The remaining notes are on the crystal's structure and ground state.", "Learned potentials relaxed some other structures of this formula and put them higher, and DFT didn't calculate them, so one may still be lower."]}, "run_times": {"this_property": ["HSE06 single point with band energies (36 atoms, 18 k-points, bands at 8 k-points): 62 s on 32 vCPUs (AMD EPYC).", "r²SCAN+SOC single point with band energies (36 atoms, 18 k-points, with a search for the band edges over many further k-points): 40 s on 16 vCPUs (AMD EPYC).", "Together these used 44 vCPU-minutes.", "Of these, the runs added for a study of the band edges with spin–orbit coupling (methods run: r²SCAN+SOC) used 11 vCPU-minutes.", "A calculation may also rest on runs that weren't added for it."]}}